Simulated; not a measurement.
{"material": "amorphous Sn₅₇Zn₂₆Ge₁₇ oxide", "family": "amorphous oxide semiconductors", "design": {"base": "Sn", "second": "Ge", "second_percent": 17, "third": "Zn", "third_percent": 26, "fourth": null, "fourth_percent": 0}, "nominal_atomic_percent": {"Ge": 6.2, "O": 63.5, "Sn": 20.8, "Zn": 9.49}, "method": "The learned potential PET-MAD-S 1.6 cooled 6 melts of about 100 atoms (starting temperature 3300 to 3500 K) at 72 to 78 K/ps, with its pressure corrected to DFT's, to 45% of their starting temperature, and then to 300 K in a few ps. r²SCAN+rVV10 then relaxed each glass's atoms and volume at 0 K. Springs kept the hot anions from pairing. So fast a quench leaves more disorder than a real glass has, and the composition may really crystallise or unmix. VASP then calculated the cells in r²SCAN+rVV10 at one k-point, without spin. A cell counts as relaxed if no force is over 0.15 eV/Å. A learned potential proposes how the ions follow a strain or a field, and directions in which it slides are pinned. That can leave one cell's modulus a fifth too high. The moduli are Voigt's averages, an upper bound. Neighbours are counted within 1.32 times the cation's usual distance to its three nearest anions, and their means are over the cations. The mean bond length averages each kind of bond's median. The formation energy is from the elements' crystals and molecules, whose runs had their own cutoff and k-meshes, with no correction. The electrons' responses are plain r²SCAN's. ε∞ is from our DFT code, by perturbation theory on a 3×3×3 mesh, with the cells as VASP had relaxed them. The ions' part of κ is VASP's, with Born charges from a finite field at one k-point. The spectrum is VASP's, of independent electrons on a 3×3×3 mesh, with the empty bands raised by HSE06's shift. Tauc's line is fitted where α is 30,000 to 200,000 per cm, and no gap is given where it ends well below the cells' lowest transitions. The index is at 633 nm, from our DFT code's ε∞, with that spectrum's dispersion.", "check_against_measurements": {"summary": "Against measurements on dense films and bulk glasses of oxides and oxynitrides, this method's mean error, and its root-mean-square error in a change, were: density 1% low and 5% (45 cases); Young's modulus 18% low and 21% (29 cases); index 1% high and 3% (34 cases); dielectric constant κ 3% low and 37% (76 cases); Tauc gap 13% low and 23% (31 cases, and 1 with no value). Over amorphous materials of all sorts, they were 1% high and 2% for 50 bond lengths, and 1% high and 13% for 53 coordination numbers. No formation energy or thermal conductivity was compared. Those cases had ε∞ from VASP's finite field at one k-point, so the index and κ with our DFT code's ε∞ haven't been compared with measurements.", "properties": {"density": {"bar": "met", "least_change_taken_as_resolved": "12%"}, "Young's modulus": {"bar": "missed, with an error in a change of 21% (23% among films), against a bar of 11% and 64% for predicting no change", "least_change_taken_as_resolved": "26%"}, "refractive index": {"bar": "missed, with an error in a change of 4.1% among films, against a bar of 3.5% and 19% for predicting no change", "least_change_taken_as_resolved": "7%"}, "dielectric constant κ": {"bar": "missed, with an error in a change of 37% (45% among films), against a bar of 15% and 90% for predicting no change", "least_change_taken_as_resolved": "57%"}, "mean bond length": {"bar": "missed, with an error in a change of 2.7% among films, against a bar of 2% and 22% for predicting no change", "least_change_taken_as_resolved": "4%"}, "mean coordination number": {"bar": "missed, with an error in a change of 13% (15% among films), against a bar of 10% and 69% for predicting no change", "least_change_taken_as_resolved": "17%"}}}, "density_g_per_cm3": {"mean": 6.1, "standard_error": 0.055, "cells": 6}, "youngs_modulus_gpa": {"mean": 122.018, "standard_error": 5.775, "cells": 6}, "refractive_index": {"mean": 2.068, "standard_error": 0.009, "cells": 4}, "static_dielectric_constant": {"mean": 13.595, "standard_error": 0.174, "cells": 4}, "tauc_gap_ev": {"mean": 2.416, "standard_error": 0.043, "cells": 4}, "mean_coordination": {"mean": 5.361, "standard_error": 0.049, "cells": 6}, "mean_bond_length_angstrom": {"mean": 2.02, "standard_error": 0.004, "cells": 6}, "formation_energy_ev_per_atom": {"mean": -1.71, "standard_error": 0.004, "cells": 6}, "reuss_lower_bound_on_youngs_modulus_gpa": 115.496, "neighbours": {"Ge": {"O": {"number": 4.568, "median_distance_angstrom": 1.802}}, "O": {"Ge": {"number": 0.444, "median_distance_angstrom": 1.802}, "Sn": {"number": 1.937, "median_distance_angstrom": 2.07}, "Zn": {"number": 0.701, "median_distance_angstrom": 2.02}}, "Sn": {"O": {"number": 5.904, "median_distance_angstrom": 2.07}}, "Zn": {"O": {"number": 4.684, "median_distance_angstrom": 2.02}}}, "spectrum": {"note": "Near and below the gap it includes the defect states that so fast a quench leaves.", "photon_energy_ev": [1.4, 1.9, 2.4, 2.9, 3.4, 3.9, 4.4, 4.9, 5.4], "epsilon_2": [0.0, 0.001, 0.027, 0.141, 0.387, 0.641, 0.935, 1.154, 1.415]}, "notes_on_the_results": {"remarks": ["HSE06's highest filled and lowest empty levels at Γ, which may be a defect's, lie 2.24, 1.98, 2.38, 2.51 eV apart in the cells. It puts the six levels on each side of the gap 1.18 eV further apart, on average, than r²SCAN does.", "Tauc's line is fitted to the cells' mean r²SCAN spectrum of independent electrons, raised by that much, where α is 30,000 to 200,000 cm⁻¹. α first reaches 10,000 cm⁻¹ at 2.95 eV and 100,000 cm⁻¹ at 4.50 eV.", "The cells' own indices are 2.089, 2.062, 2.048, 2.071, and those cells' mean density is 6.040 g/cm³."]}, "run_times": ["r²SCAN response to a field in our DFT code, 4 runs (99 to 101 atoms): 27 to 38 s each on one H100."]}